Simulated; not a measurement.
{"formula": "Ca3Ru2Ge7", "space_group": "Cmmm", "property": "Mössbauer parameters", "of": {"nucleus": "99Ru"}, "method": {"name": "r²SCAN", "program": "dft", "known_error": "In our tests its isomer shifts missed 11 measured ones by 0.06 mm/s on average, of a range of 1.9."}, "notes": ["The parameters are for atoms at rest. Velocities are for the γ ray of 89.4 keV. The coupling is eQVzz, for the excited level's tabulated quadrupole moment Q of +231 mb (Stone, IAEA, INDC(NDS)-0833, 2021).", "The isomer shift is against Ru metal, from the density at the nucleus by a straight line that is fitted to the measured shifts of 11 sites. Four of those are complex ions, which we calculated in salts of our own choice. We haven't compared this nucleus's calculated couplings with measured ones."], "values": {"sites": {"Ru": {"isomer_shift_mm_per_s": -0.3, "quadrupole_coupling_mm_per_s": -0.32, "Vzz_1e21_V_per_m2": -4.13, "asymmetry": 0.27, "Vzz_axis": "along b (towards a neighbouring Ge)"}}}, "structure": {"cell": {"a": 4.191, "b": 25.752, "c": 4.438}, "sites": [["Ca", "2a", 0, 0, 0], ["Ca", "4j", 0, 0.3177, 0.5], ["Ru", "4i", 0, 0.1267, 0], ["Ge", "2c", 0.5, 0, 0.5], ["Ge", "4i", 0, 0.2205, 0], ["Ge", "4i", 0, 0.4184, 0], ["Ge", "4j", 0, 0.0857, 0.5]], "relaxed_in": "r²SCAN", "starting_structure": "a calculated one from the Alexandria database"}, "ground_state": {"method": "r²SCAN", "program": "dft", "energy_above_hull_meV_per_atom": 103, "magnetic_order": "none"}, "notes_on_the_results": {"notes": ["By Löwdin's projections, Ru's d orbitals hold 7.55 electrons, and dxy + dx²−y² − (dxz + dyz)/2 − dz² is −0.03, with z along the axis of Vzz. These counts move charge from anions to cations, so they compare only between sites with like neighbours, and to about 0.03 electron. A positive imbalance makes Vzz more positive, but uneven p orbitals, which aren't counted, often outweigh it."]}, "run_times": {"this_property": ["r²SCAN single point with electric field gradients, 2 runs (12 atoms): 18 s (495 k-points) and 28 s (810 k-points) on 16 vCPUs (Intel Xeon).", "r²SCAN single point (12 atoms, 495 k-points): 22 s on 16 vCPUs (Intel Xeon).", "Together these used 18 vCPU-minutes."]}}